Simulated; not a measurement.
{"formula": "TiPd3Sn", "space_group": "Cmcm", "property": "plasma frequency and Fermi velocity", "method": {"name": "r²SCAN", "program": "The DFT code and BoltzTraP2 26.3.1", "known_error": "In our tests on 28 metals, its plasma frequencies missed the measured ones by 13% in the median and were mostly too high, most of all in the magnets Fe and FeSn, at 1.7 and 2.6 times the measured."}, "notes": ["BoltzTraP2 interpolated the bands from 228 irreducible k-points. The sums over the Fermi surface are at 300 K, without spin–orbit coupling. The plasma frequency is Drude's, unscreened. All electrons are taken to have one mean free path λ, which isn't calculated. Correlations that make electrons heavier are left out."], "structure": {"cell": {"a": 4.696, "b": 14.549, "c": 4.706}, "sites": [["Ti", "4c", 0, 0.1401, 0.25], ["Pd", "4c", 0, 0.5556, 0.25], ["Pd", "4c", 0, 0.7503, 0.25], ["Pd", "4c", 0, 0.9483, 0.25], ["Sn", "4c", 0, 0.3549, 0.25]], "relaxed_in": "r²SCAN", "starting_structure": "a calculated one from the Alexandria database"}, "values": {"plasma_frequency_eV": 3.73, "rms_fermi_velocity_1e5_m_per_s": 4.66, "resistivity_times_mean_free_path_1e-16_ohm_m2": 17.2, "lowest_plasma_frequency_eV": 1.68, "highest_plasma_frequency_eV": 4.42, "resistivity_times_mean_free_path_along_best_axis_1e-16_ohm_m2": 12.3, "resistivity_times_mean_free_path_along_worst_axis_1e-16_ohm_m2": 76.4}, "ground_state": {"method": "r²SCAN", "program": "dft", "energy_above_hull_meV_per_atom": 0, "magnetic_order": "none"}, "notes_on_the_results": {"notes": ["The plasma frequency is 4.42 eV along a, 4.41 along c and 1.68 along b, with a root mean square of 3.73. On their own k-mesh, these sums have 0.40 states per eV and atom at the Fermi level.", "The resistivity times λ is 12.3 × 10⁻¹⁶ Ω m² along c, 12.5 along a and 76.4 along b, with a harmonic mean of 17.2."]}, "run_times": {"this_property": ["r²SCAN single point with band energies, 3 runs (10 atoms, 270 k-points): from 7 s (bands at 99 k-points) to 17 s (bands at 320 k-points) on 16 vCPUs (AMD EPYC), summing to 34 s.", "BoltzTraP2, band interpolation and Boltzmann transport, 2 runs (10 atoms, 5 bands): 4 s (99 irreducible k-points) and 4 s (228 irreducible k-points) on 4 vCPUs (AMD EPYC).", "Together these used 9.6 vCPU-minutes."]}}